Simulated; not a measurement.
{"formula": "Li4PbMnO6", "space_group": "C2", "property": "refractive index and optical absorption", "method": {"name": "r²SCAN+U by independent particles, moved to HSE06's gap, without excitons, local fields, phonons or spin–orbit coupling", "program": "dft", "known_error": "We have no test on magnets, and in our tests on 54 other crystals with direct gaps over 1.2 eV, it missed the refractive index measured below the gap by 3% on average."}, "notes": ["In a magnet one shift for all transitions is crude, and those within an ion's own shell, which colour many such crystals, are missing. If p, d or f levels of Pb form a band edge, spin–orbit coupling mixes them, which can brighten a weak or forbidden transition, though not one that parity forbids.", "The onsets share the error of HSE06's gap. In our tests on 44 magnetic insulators of 3d metals, HSE06 missed the measured gap, mostly an edge of absorption, by 0.7 eV on average, and was usually too wide.", "The remaining notes are on the crystal's structure and ground state.", "In our tests on oxides, the gap in r²SCAN with a U missed measured ones by 0.5 eV on average, and was about as often too wide as too narrow.", "r²SCAN+U can choose the wrong magnetic order, or give one to a crystal that really has none."], "structure": {"cell": {"a": 5.204, "b": 9.197, "c": 5.115, "beta": 108.22}, "sites": [["Li", "2a", 0, 0, 0], ["Li", "2a", 0, 0.2888, 0], ["Li", "2a", 0, 0.671, 0], ["Li", "2b", 0, 0.8184, 0.5], ["Pb", "2b", 0, 0.4842, 0.5], ["Mn", "2b", 0, 0.1534, 0.5], ["O", "4c", 0.221, 0.0078, 0.733], ["O", "4c", 0.23, 0.1525, 0.2713], ["O", "4c", 0.2204, 0.3026, 0.7341]], "relaxed_in": "r²SCAN+U (U = 1.7 eV on Mn)", "starting_structure": "a calculated one from the Open Quantum Materials Database"}, "values": {"refractive_index_at_long_wavelengths": 2.12, "electronic_permittivity": 4.48, "refractive_index_at_589_nm": 2.2, "refractive_index_at_589_nm_by_polarisation": {"perpendicular to the ab plane": 2.11, "along a": 2.23, "along b": 2.26}, "birefringence_at_long_wavelengths": 0.124, "birefringence_at_589_nm": 0.143, "abbe_number": 18, "onset_of_direct_absorption_at_1_per_μm_eV": 4.2, "onset_above_band_gap_eV": 0.29, "onset_of_direct_absorption_at_10_per_μm_eV": 4.34, "direct_absorption_at_589_nm_per_μm": 0, "efficiency_of_an_ideal_solar_cell_0.5_μm_thick_by_direct_absorption_percent": 0.0}, "ground_state": {"method": "r²SCAN+U", "program": "dft", "energy_above_hull_meV_per_atom": 31, "magnetic_order": "antiferromagnetic"}, "notes_on_the_results": {"notes": ["Every transition is moved up by 1.13 eV, which makes the least direct gap 4.10 eV, as in HSE06. The band gap in HSE06 is 3.92 eV, and without phonons nothing is absorbed between the two.", "The transition across r²SCAN+U's least direct gap is forbidden or nearly so: its Kane energy 2|p|²/m is under 0.01 eV. The first transition at that point whose mean Kane energy is 1 eV or more lies 0.85 eV higher.", "The polarisations' onsets lie close together: their spread, from where one reaches 1 per μm to where all do, is 0.04 eV.", "Up to 11 eV, the mean ε₂, smoothed by 0.1 eV, has peaks of 6.8 at 4.8 eV, 5.9 at 6.4 eV and 2.9 at 10.4 eV."]}, "run_times": {"this_property": ["HSE06 single point with band energies (24 atoms, 32 k-points, bands at 5 k-points, spin-polarised): 52 s on 16 vCPUs (AMD EPYC).", "r²SCAN+U single point with independent-particle optics (24 atoms, 168 k-points, 42-point k-mesh for the optics, 145 bands, k·p interpolation between the k-points, spin-polarised): 76 s on 16 vCPUs (Intel Xeon).", "r²SCAN+U single point with independent-particle optics (24 atoms, 168 k-points, 1 k-point for the optics, 44 empty bands, spin-polarised): 41 s on 16 vCPUs (AMD EPYC).", "Together these used 45 vCPU-minutes."]}}